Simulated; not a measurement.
{"formula": "K4Al3Si3O12Cl", "space_group": "P-43n", "property": "electronic permittivity and Born charges", "method": {"name": "HSE06 perturbation theory, with the ions held, on the structure from r²SCAN", "program": "dft", "known_error": "In our tests of HSE06 on 19 crystals without moments, the electronic permittivity was typically 2% from the measured one, and at worst 35% too low."}, "notes": ["The indices and the reflectance, at normal incidence, hold well below the gap and above the vibrations, and the polarisability is by Clausius and Mossotti's relation.", "Tensors have x along a and y in the plane of a and b, and a Born tensor is that of the atom at its site's listed position, with a row for each direction of the field.", "The structure's stability wasn't tested in HSE06.", "The remaining notes are on the crystal's structure and ground state.", "The gap in r²SCAN is typically 20 to 30% too narrow, by our tests."], "structure": {"cell": {"a": 9.283}, "sites": [["K", "8e", 0.1878, 0.1878, 0.1878], ["Al", "6c", 0.25, 0.5, 0], ["Si", "6d", 0.25, 0, 0.5], ["O", "24i", 0.0207, 0.3557, 0.6536], ["Cl", "2a", 0, 0, 0]], "relaxed_in": "r²SCAN", "starting_structure": "a calculated one from the Materials Project"}, "values": {"electronic_permittivity": 2.16, "refractive_index": 1.47, "principal_refractive_indices": [1.47, 1.47, 1.47], "birefringence": 0.0, "reflectance_below_the_gap": 0.036, "electronic_polarisability_Å3_per_formula_unit": 26.6, "electronic_permittivity_tensor": [[2.16, 0, 0], [0, 2.16, 0], [0, 0, 2.16]], "born_charges_e": [{"site": "K", "mean": 1.12, "tensor": [[1.12, -0.04, -0.04], [-0.04, 1.12, -0.04], [-0.04, -0.04, 1.12]]}, {"site": "Al", "mean": 2.71, "tensor": [[2.87, 0, 0], [0, 2.63, 0.08], [0, -0.08, 2.63]]}, {"site": "Si", "mean": 3.1, "tensor": [[3.18, 0, 0], [0, 3.06, -0.07], [0, 0.07, 3.06]]}, {"site": "O", "mean": -1.73, "tensor": [[-1.27, 0.01, 0.04], [0.03, -2.03, -0.74], [0.01, -0.74, -1.9]]}, {"site": "Cl", "mean": -1.08}]}, "ground_state": {"method": "r²SCAN", "program": "dft", "energy_above_hull_meV_per_atom": 3, "magnetic_order": "none"}, "run_times": {"this_property": ["HSE06 single point (46 atoms, 4 k-points): 16 s on 16 vCPUs (AMD EPYC).", "HSE06 DFPT permittivity and Born charges with their ground state (46 atoms, 4 k-points, further k-points of its own for the field's response): 66 s on 32 vCPUs (AMD EPYC).", "Together these used 39 vCPU-minutes."]}}